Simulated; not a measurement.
{"formula": "V3SeBr7", "space_group": "Cm", "property": "magnetic ordering temperature, exchange couplings and magnons", "method": {"name": "r²SCAN+U+rVV10 (U = 1 eV on V) fit to collinear orders' energies, with a classical Monte Carlo", "program": "The DFT code and UppASD 6.0.2", "known_error": "On oxides and fluorides with a U it was mostly too low, and came within a quarter of the measured ordering temperature for 7 of 9 in our first test but only 1 of 11 in a second, where it gave 0.1 to 2 times the measured one, and it was far too high for a ferromagnetic iodide."}, "notes": ["These values belong to the calculated collinear order, which may well not be the real one, and another order would have others.", "The couplings are from the energies of collinear orders, with the relaxed crystal held. 23 runs were made, in cells of up to 44 atoms. The k-meshes have 18 to 36 points.", "The Curie–Weiss temperature is much rougher than an ordering temperature, and can have the wrong sign where couplings compete.", "A coupling's neighbours are the number of such pairs that an atom of its first site has, on average.", "With the same couplings, quantum spins S would have mean-field and Curie–Weiss temperatures (S + 1)/S times as large as these classical ones.", "With a U the couplings and magnons may still be too strong. Classical spins order too low, which can hide that in the temperature.", "An element's sites are numbered as they come in the structure.", "The remaining notes are on the crystal's structure and ground state.", "In our tests on five chlorides and bromides, the gap in r²SCAN with a U was up to 1.5 eV too narrow.", "r²SCAN+U+rVV10 can choose the wrong magnetic order, or give one to a crystal that really has none.", "With a U, an order of the d orbitals can distort a crystal far more than it really does."], "caution": "The crystal's structure or ground state is in some doubt; see the notes after the results.", "values": {"curie_temperature_K": 33, "mean_field_temperature_K": 82, "curie_weiss_temperature_K": 82, "model_keeps_the_order": true, "magnon_bandwidth_meV": 39, "spin_wave_stiffness_meV_Å2": 29, "exchange_stiffness_pJ_per_m": 0.24, "mean_spins_with_what_they_induce_μB": {"V2": 2.0, "V1": 2.0}, "chief_couplings": [{"pair": "V2–V2", "distance_Å": 3.49, "neighbours": 1, "J_meV": 12.1}, {"pair": "V2–V2", "distance_Å": 3.81, "neighbours": 1, "J_meV": 2.1}, {"pair": "V2–V2", "distance_Å": 6.47, "neighbours": 2, "J_meV": -0.12}, {"pair": "V2–V2", "distance_Å": 7.0, "neighbours": 2, "J_meV": 0.24}, {"pair": "V2–V2", "distance_Å": 7.17, "neighbours": 2, "J_meV": 0.1}, {"pair": "V2–V2", "distance_Å": 7.3, "neighbours": 2, "J_meV": -0.7}, {"pair": "V2–V2", "distance_Å": 7.42, "neighbours": 2, "J_meV": -0.7}, {"pair": "V2–V1", "distance_Å": 3.63, "neighbours": 1, "J_meV": 5.7}, {"pair": "V2–V1", "distance_Å": 3.79, "neighbours": 1, "J_meV": 3.1}, {"pair": "V2–V1", "distance_Å": 6.31, "neighbours": 1, "J_meV": 0.35}, {"pair": "V2–V1", "distance_Å": 6.4, "neighbours": 1, "J_meV": 0.37}, {"pair": "V2–V1", "distance_Å": 7.03, "neighbours": 1, "J_meV": -0.12}, {"pair": "V2–V1", "distance_Å": 7.15, "neighbours": 1, "J_meV": 0.1}, {"pair": "V1–V1", "distance_Å": 6.07, "neighbours": 2, "J_meV": 0.44}, {"pair": "V1–V1", "distance_Å": 7.3, "neighbours": 2, "J_meV": 0.28}]}, "structure": {"cell": {"a": 12.929, "b": 7.296, "c": 6.07, "beta": 90.46}, "sites": [["V", "2a", 0, 0, 0], ["V", "4b", 0.2462, 0.239, 0.9969], ["Se", "2a", 0.163, 0, 0.7663], ["Br", "2a", 0.3271, 0, 0.249], ["Br", "2a", 0.6674, 0, 0.7711], ["Br", "2a", 0.8305, 0, 0.2482], ["Br", "4b", 0.083, 0.2431, 0.2396], ["Br", "4b", 0.4129, 0.2541, 0.7712]], "relaxed_in": "r²SCAN+U+rVV10 (U = 1 eV on V)", "starting_structure": "a calculated one, made by putting other elements into a structure from the Materials Project or the Crystallography Open Database and relaxing it with the learned potential PET-OMat"}, "ground_state": {"method": "r²SCAN+U+rVV10", "program": "dft", "energy_above_hull_meV_per_atom": 57, "magnetic_order": "ferromagnetic", "kind_of_order_is_decided_in_this_method": false}, "notes_on_the_results": {"notes": ["They are fitted to E = −Σ J e·e over pairs of unit vectors, so a positive J favours parallel spins. There are 16 couplings, out to 7.4 Å, which take in those of longer bonds. Of the couplings, 1 is too small to tell from none, and taken as none. The fit has no separate term for 4 bonds within that reach, the shortest at 7.11 Å, so their couplings are either missing or taken in by others. The fit misses the energies by 0.03 meV per spin, where those energies span 16 meV per spin.", "All of one atom's couplings add up to: V2 +21.4, V1 +20.6 meV.", "In the model this order is stable against every small turn, so no spiral, canting or other order lies lower.", "The magnons are from linear spin-wave theory without anisotropy. Their stiffness is the geometric mean of three principal values that run from 13 to 45 meV Å².", "The remaining notes are on the crystal's structure and ground state.", "The crystal's relaxation began in space group P3m1 with 11 atoms in the primitive cell, and didn't keep that symmetry.", "The magnetic order is undecided, since an order that lay near or below parallel spins in rougher runs has no final run on this structure."]}, "run_times": {"this_property": ["r²SCAN+U+rVV10 single point, 23 runs (spin-polarised): from 20 s (22 atoms, 36 k-points) to 2.0 min (44 atoms, 20 k-points) on 16 vCPUs, summing to 23 min.", "UppASD, classical Heisenberg Monte Carlo temperature scan with the model's ground state and spin waves (6 spins and 52 couplings per cell, supercells of some thousands of spins): 17 s on 16 vCPUs (AMD EPYC).", "Together these used 6.2 vCPU-hours."]}}